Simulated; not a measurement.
{"formula": "Mg5ZnAl2", "space_group": "Cmcm", "property": "relaxed structure and formation energy", "method": {"name": "r²SCAN", "program": "dft", "known_error": "On alloys and other crystals with few anions or none in our tests, it missed measured formation enthalpies by 0.05 eV per atom and volumes by 1.5% on average. Its competing phases and elements may have used any of our builds. Put on one zero, their energies agreed within 0.13 meV per atom in nine of ten, but about one magnetic run in fifty ended in another state."}, "notes": ["A learned potential took the relaxation's first steps, and DFT finished it. No distortion of lower symmetry was looked for, except any that an order of spins or orbitals brings, so the crystal may be unstable against one.", "The hull is built from a list of measured and predicted phases of these elements, in the same method. Most of those were relaxed by a learned potential and then loosely by DFT, which in a few left the potential's cell as it was.", "The states at the Fermi level are averaged over about 0.1 eV.", "A label such as Mg1 counts that element's sites, in the structure's order.", "The formation energy is relative to hcp Mg, hcp Zn and fcc Al.", "Our list of phases has no other structure of this formula, so none was compared."], "structure": {"cell": {"a": 3.139, "b": 10.597, "c": 19.102}, "sites": [["Mg", "4c", 0, 0.015, 0.25], ["Mg", "8f", 0, 0.1338, 0.0298], ["Mg", "8f", 0, 0.4141, 0.1125], ["Zn", "4c", 0, 0.2959, 0.25], ["Al", "8f", 0, 0.3146, 0.6561]], "relaxed_in": "r²SCAN", "before_relaxation": {"source": "a calculated one from the Alexandria database", "space_group": "Cmcm", "cell": {"a": 3.115, "b": 10.7, "c": 19.536}, "sites": [["Mg", "4c", 0, 0.023, 0.25], ["Mg", "8f", 0, 0.1344, 0.0277], ["Mg", "8f", 0, 0.4177, 0.1125], ["Zn", "4c", 0, 0.2992, 0.25], ["Al", "8f", 0, 0.3111, 0.652]]}}, "values": {"formation_energy_eV_per_atom": 0.023, "energy_above_hull_meV_per_atom": 67, "cohesive_energy_eV_per_atom": 2.13, "band_gap_eV": 0.0, "states_at_fermi_level_per_eV_per_atom": 0.39, "unenhanced_sommerfeld_coefficient_mJ_per_K2_per_mol_of_atoms": 0.93, "density_g_per_cm3": 2.52, "volume_Å3_per_atom": 19.86, "magnetic_order": "none", "dimensions_of_bonding": 3, "is_polar": false, "nearest_neighbours_Å": {"Zn–Al": 2.66, "Mg–Zn": 2.8, "Mg–Al": 2.93}, "neighbours": {"Mg1": "3 Zn (2 at 2.80 and 1 at 2.98 Å), 4 Al at 2.99 Å and 6 Mg (2 at 3.14 and 4 at 3.24 Å)", "Mg2": "2 Al at 2.93 Å and 10 Mg at 3.06 to 3.36 Å [cuboctahedron]", "Mg3": "1 Zn at 2.91 Å, 3 Al (1 at 2.99 and 2 at 3.01 Å) and 9 Mg at 3.14 to 3.36 Å", "Zn": "4 Al at 2.66 Å, 5 Mg (2 at 2.80, 2 at 2.91 and 1 at 2.98 Å) and 2 Zn at 3.14 Å", "Al": "2 Zn at 2.66 Å (72° apart), 7 Mg (2 at 2.93, 3 at 2.99 and 2 at 3.01 Å) and 2 Al at 3.14 Å"}, "lowest_mixture_of_other_formulas": [{"formula": "Mg3Al2", "space_group": "P4_132", "share_of_atoms": 0.469, "formation_energy_eV_per_atom": -0.018, "structure_is_from": "OQMD"}, {"formula": "Mg3Zn2Al", "space_group": "Fd-3m", "share_of_atoms": 0.375, "formation_energy_eV_per_atom": -0.094, "structure_is_by_analogy": true}, {"formula": "Mg", "share_of_atoms": 0.156}], "energy_above_that_mixture_meV_per_atom": 67}, "notes_on_the_results": {"notes": ["No moments survive from a start with parallel spins."]}, "run_times": {"relaxation_and_ground_state": ["The learned potential PET-MAD, first guess at the structure, which DFT may not use (16 atoms): 8 s on 4 vCPUs (AMD EPYC).", "r²SCAN single point, 2 runs (16 atoms): 12 s (96 k-points, light settings) and 19 s (40 k-points, spin-polarised) on 4 vCPUs (AMD EPYC).", "r²SCAN single point, 2 runs (16 atoms): 8 s (320 k-points) and 9 s (96 k-points, spin-polarised, light settings) on 16 vCPUs (AMD EPYC).", "r²SCAN relaxation, 2 runs (16 atoms, 5 steps): 14 s (160 k-points) and 22 s (320 k-points) on 16 vCPUs (AMD EPYC).", "r²SCAN single point with band energies (16 atoms, 150 k-points, bands at 170 k-points): 14 s on 16 vCPUs (AMD EPYC).", "Together these used 20 vCPU-minutes."]}}